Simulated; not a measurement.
{"formula": "MgZnV4O10", "space_group": "Amm2", "property": "lattice thermal conductivity", "of": {"temperature_K": 300}, "method": {"name": "the phonons' Boltzmann equation with three-phonon, four-phonon and isotope scattering but none by spins, and wave-like tunnelling between branches, on forces from r²SCAN+U", "program": "The DFT code, phono3py 4.13 and FourPhonon 1.3, with our own scripts for the force constants", "known_error": "In our test of r²SCAN near 300 K on 44 crystals that are bonded in three dimensions, it lay typically 13% above single crystals' measured values and 50% above polycrystals', and one in ten was off by a factor of 2. None of those was a metal or a magnet, or held hydrogen."}, "notes": ["Mg and Zn are ordered here on sites with like surroundings, over which a real sample may mix them at random. The conductivity is the ordered model's. Scattering by disorder is left out, so the disordered alloy's may be several times lower, above all where it mixes unlike masses.", "The conductivity is a mean over directions, for the perfect lattice as it is at 0 K, whether or not that survives to this temperature.", "The force constants were fitted to the forces in 86 randomly displaced supercells, with Born charges found by perturbation theory with PBEsol+U, on the crystal as relaxed in that, with a U of 2.4 eV on V.", "The forces are those of the antiferromagnetic state that was calculated, at 0 K. Heat that the spins carry is left out, and so is their scattering of phonons. That scattering would lower the lattice's part, above all where the spins are disordered. In our test at 300 K, MnF₂, MnO and MnTe, and NiO and Fe₂O₃ with a U, came out at 0.7 to 1.4 times their measured conductivities, but Cr₂O₃ at 3.4 times.", "The strongest bonds set the cubic forces' share, which says little of a loosely held atom.", "The carriers' medians are weighted by the heat that each mode carries, and that of the free path needn't be the product of the other two. These medians follow whichever modes still carry the heat, so more scattering can raise them.", "Branches are counted from the lowest at each wavevector.", "The phonons' mesh has 390 wavevectors, and a listed mode's share of the heat is that of all its equivalent wavevectors together. The modes nearest Γ also stand for the longer waves that the mesh misses, so their shares, and those of the lowest frequencies, depend on the mesh. The four-phonon rates are sampled at random, so the lifetime and share of a mode that is scattered mostly that way can be far off.", "Tunnelling between branches is in the conductivity, and is left out of the shares of the heat and of the medians.", "An element's sites are numbered in the order in which the structure lists them.", "The heat capacity and the diffusivity too are the vibrations' alone.", "Wavevectors q are in the reciprocal axes of the conventional cell.", "The remaining notes are on the crystal's structure and ground state.", "r²SCAN+U can choose the wrong magnetic order, or give one to a crystal that really has none.", "A U can give moments to a compound with one d electron that really has none, as it does the metal SrVO₃, and VO₂, whose ions really pair."], "caution": "The crystal's structure or ground state is in some doubt; see the notes after the results.", "structure": {"cell": {"a": 11.125, "b": 3.639, "c": 10.029}, "sites": [["Mg", "2a", 0, 0, 0], ["Zn", "2b", 0.5, 0, 0.2128], ["V", "4c", 0.1513, 0, 0.3089], ["V", "4c", 0.3466, 0, 0.9071], ["O", "2a", 0, 0, 0.4112], ["O", "2b", 0.5, 0, 0.8049], ["O", "4c", 0.1221, 0, 0.1503], ["O", "4c", 0.1723, 0, 0.8748], ["O", "4c", 0.3243, 0, 0.3437], ["O", "4c", 0.3781, 0, 0.0654]], "relaxed_in": "r²SCAN+U (U = 1 eV on V)", "starting_structure": "a calculated one from the Materials Project"}, "values": {"conductivity_W_per_m_K": 4.1, "conductivity_by_axis_W_per_m_K": {"a": 3.5, "b": 5.5, "c": 3.1}, "isotopically_pure_conductivity_W_per_m_K": 4.1, "conductivity_in_100_nm_grains_W_per_m_K": 3.1, "conductivity_by_axis_within_one_100_nm_grain_W_per_m_K": {"a": 2.7, "b": 4.2, "c": 2.3}, "frequency_below_which_heat_is_carried_in_100_nm_grains_cm-1": {"50%": 90, "90%": 516}, "percent_of_heat_by_the_lowest_three_branches_in_100_nm_grains": 47, "lattice_thermal_diffusivity_mm2_per_s": 1.7, "isochoric_heat_capacity_MJ_per_m3_K": 2.39, "heat_carriers": {"median_free_path_nm": 21, "median_speed_km_per_s": 3.2, "median_lifetime_ps": 5.6, "percent_of_heat_capacity_that_carries_half_the_heat": 0.77}, "frequency_below_which_heat_is_carried_cm-1": {"50%": 60, "90%": 480}, "percent_of_heat_by_frequency_cm-1": {"0 to 100": 67, "100 to 200": 11, "200 to 300": 5, "300 to 400": 4, "400 to 500": 4, "500 to 600": 4, "over 600": 5}, "percent_of_heat_by_branch": {"1": 22, "2": 25, "3": 13, "4": 5, "5": 6, "6": 2, "7 to 48": 28}, "modes_that_carry_the_most_heat": [{"branch": 2, "at": "q = (0, 1/13, 0)", "equivalent_wavevectors": 2, "frequency_cm-1": 32, "speed_km_per_s": 4.3, "lifetime_ps": 60, "percent_of_heat": 5.1}, {"branch": 3, "at": "q = (0, 1/13, 0)", "equivalent_wavevectors": 2, "frequency_cm-1": 50, "speed_km_per_s": 6.6, "lifetime_ps": 23, "percent_of_heat": 4.5}, {"branch": 2, "at": "q = (1/3, 0, 1/5)", "equivalent_wavevectors": 4, "frequency_cm-1": 46, "speed_km_per_s": 4.0, "lifetime_ps": 21, "percent_of_heat": 3.7}, {"branch": 2, "at": "q = (1/3, 0, 0)", "equivalent_wavevectors": 2, "frequency_cm-1": 45, "speed_km_per_s": 4.3, "lifetime_ps": 25, "percent_of_heat": 3.4}, {"branch": 3, "at": "q = (0, 0, 1/5)", "equivalent_wavevectors": 2, "frequency_cm-1": 44, "speed_km_per_s": 6.5, "lifetime_ps": 18, "percent_of_heat": 3.2}, {"branch": 2, "at": "q = (0, 1/13, 1/5)", "equivalent_wavevectors": 4, "frequency_cm-1": 39, "speed_km_per_s": 4.0, "lifetime_ps": 21, "percent_of_heat": 2.7}, {"branch": 1, "at": "q = (0, 1/13, 2/5)", "equivalent_wavevectors": 4, "frequency_cm-1": 47, "speed_km_per_s": 4.1, "lifetime_ps": 20, "percent_of_heat": 2.4}, {"branch": 1, "at": "q = (0, 1/13, 1/5)", "equivalent_wavevectors": 4, "frequency_cm-1": 33, "speed_km_per_s": 3.6, "lifetime_ps": 21, "percent_of_heat": 2.1}], "heat_capacity_weighted_anharmonic_linewidth_percent_of_frequency": 3.0, "cubic_forces_at_classical_thermal_displacements_percent_of_harmonic": 15, "four_phonon_percent_of_heat_carrying_phonons_scattering": 25, "tunnelling_percent_of_conductivity": 12}, "ground_state": {"method": "r²SCAN+U", "program": "dft", "energy_above_hull_meV_per_atom": 25, "magnetic_order": "antiferromagnetic"}, "notes_on_the_results": {"notes": ["The conductivity would be 38% higher without four-phonon scattering, and unchanged in the relaxation-time approximation.", "Our own correction for the longest sound waves, which phono3py's mesh samples poorly, gives 13% of the conductivity.", "The grains' walls are taken to scatter every phonon. The conductivity in grains includes 0.48 W/(m K) of tunnelling, which was calculated again with the walls' scattering added to the modes' widths. The values by axis within one grain include tunnelling.", "Tunnelling isn't calculated again for the mean values without four-phonon scattering and with one isotope of each element, but is held at 0.48 W/(m K).", "By the fitted force constants, the lowest optical mode at Γ is 93 cm⁻¹, moving the atoms mostly along c, with 41% of its kinetic energy on V (25% on V1 and 15% on V2), 31% on O and 20% on Zn; and the lowest mode of the waves that double the cell, at q = (1/2, 0, 0), is 46 cm⁻¹, moving the atoms mostly along c, with 41% of its kinetic energy on V (36% on V2), 32% on O (11% on O6 and 10% on O5) and 26% on Zn. A mode can be low because its atoms are heavy, so these shares needn't show which atom is held most loosely.", "A separate calculation of its harmonic spectrum, by frozen waves, found no imaginary mode at its own wavevectors.", "The remaining notes are on the crystal's structure and ground state.", "Learned potentials relaxed some other structures of this formula and put them higher, and DFT didn't calculate them, so one may still be lower."]}, "run_times": {"this_property": ["Drawing of randomly displaced supercells: 2 s on 4 vCPUs (AMD EPYC).", "r²SCAN+U single point, 90 runs (spin-polarised): from 15 s (48 atoms, 12 k-points) to 1.7 min (80 atoms, 20 k-points) on 16 vCPUs (AMD EPYC), summing to 63 min.", "PBEsol+U single point, 4 runs (16 atoms, spin-polarised): from 10 s (24 k-points, light settings) to 16 s (48 k-points) on 4 vCPUs (AMD EPYC), summing to 48 s.", "PBEsol+U single point (16 atoms, 192 k-points, spin-polarised): 17 s on 16 vCPUs (AMD EPYC).", "PBEsol+U search for the lowest filling of the orbitals, 2 runs (16 atoms, 12 k-points, spin-polarised, light settings): 8 to 9 s each on 4 vCPUs (AMD EPYC).", "PBEsol+U relaxation (16 atoms, 48 k-points, spin-polarised, 5 steps): 11 s on 16 vCPUs (AMD EPYC).", "PBEsol+U single point with band energies, 3 runs (16 atoms, 192 k-points, spin-polarised): from 15 s (bands at 15 k-points) to 31 s (bands at 106 k-points) on 16 vCPUs (AMD EPYC), summing to 64 s.", "PBEsol+U DFPT permittivity and Born charges with their ground state (16 atoms, 80 k-points, further k-points of its own for the field's response, spin-polarised): 43 s on 16 vCPUs (AMD EPYC).", "phono3py and FourPhonon, phonon Boltzmann transport with three-phonon scattering and randomly sampled four-phonon processes, after a fit of force constants to given forces (16 atoms, 390 three-phonon q-points): 3.5 min on 16 vCPUs (Intel Xeon).", "Together these used 18 vCPU-hours."]}}